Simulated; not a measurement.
{"formula": "Ca3ScAl8", "space_group": "R3m", "property": "orbital make-up of the electronic states", "method": {"name": "r²SCAN, with Löwdin's projections of the states", "program": "our DFT code", "known_error": "In our tests on 61 crystals, our DFT code and VASP agreed within 0.05 eV on a centre and 1 point on a share nine times in ten, but another choice of orbitals often changes a share by 10 to 60% of itself, and typically moves a centre by 0.1 eV, or by 0.3 for an early metal's d and 0.7 for a metal's p."}, "notes": ["Our DFT code projects the states on free atoms' orbitals, made orthogonal by Löwdin's method, and our own script averages over energy, so counts and shares are approximate.", "A shell's centre is the mean energy of the middle 80% of its filled states, over all its element's atoms, and its marks are the means around their 10% and 90% points. Its count includes its share of the bonds, so a formally empty shell has one too.", "Energies are from the Fermi level, and states are counted down to −17 eV. A shell may have gaps between its marks, so its centre is a mean and needn't be a level. Weight in a distant band can pull a mark far out, and the centre too.", "Densities of states are of both spins, and are converged to about 5%, except beside narrow peaks and in dips. Those at the Fermi level are averaged over about 0.1 eV, so beside a steep edge they take in its tail.", "The rest of the states lies in shells that aren't named, such as most elements' outer s, or in no orbital, as between the atoms. Most metals' empty p shells aren't projected on, so their neighbours' counts and shares take in part of that weight.", "The empty d shell of Ca is projected on for the shares, and not for the counts.", "The d shells of Ca and Sc are wide enough to take in part of the neighbours' states, so their weight in the filled states and at the Fermi level can be too high."], "structure": {"cell": {"a": 5.566, "c": 27.252}, "sites": [["Ca", "3a", 0, 0, 0], ["Ca", "3a", 0, 0, 0.1253], ["Ca", "3a", 0, 0, 0.5008], ["Sc", "3a", 0, 0, 0.6256], ["Al", "3a", 0, 0, 0.3127], ["Al", "3a", 0, 0, 0.8128], ["Al", "9b", 0.1661, 0.8339, 0.8982], ["Al", "9b", 0.168, 0.832, 0.3941]], "relaxed_in": "r²SCAN", "starting_structure": "a calculated one from the Alexandria database"}, "values": {"filled_shells": {"Sc 3d": {"electrons_per_atom": 1.9, "centre_eV": -1.39, "lower_mark_eV": -4.3, "upper_mark_eV": -0.2}, "Al 3p": {"electrons_per_atom": 2.5, "centre_eV": -2.97, "lower_mark_eV": -6.9, "upper_mark_eV": -0.6}}, "states_at_the_fermi_level_per_eV_per_atom": 0.43, "mean_states_per_eV_per_atom_in_ranges_from_the_fermi_level": {"−1.5 to 0 eV": 0.47, "−0.3 to 0 eV": 0.48, "0 to 0.3 eV": 0.48, "0 to 1.5 eV": 0.41}, "shares_at_the_fermi_level_percent": {"Al 3p": 44, "Ca 3d": 22, "Sc 3d": 19, "the rest": 15}, "states_at_the_fermi_level_per_eV_per_atom_of_its_element": {"Ca 3d": 0.38, "Sc 3d": 0.98, "Al 3p": 0.28}}, "ground_state": {"method": "r²SCAN", "program": "our DFT code", "energy_above_hull_meV_per_atom": 27, "magnetic_order": "none"}, "notes_on_the_results": {"notes": ["Within 1.5 eV of the Fermi level the density of states, per eV and atom and averaged over about 0.1 eV, is highest (0.56) at +0.35 eV. Within 1.5 eV of the Fermi level it is lowest (0.28) at +0.80 eV."]}, "run_times": {"this_property": ["Our DFT code, r²SCAN single point with density of states, 2 runs (12 atoms, 8×8×8 k-mesh, 14×14×14 k-mesh for the density of states): 41 s each on 16 vCPUs (AMD EPYC).", "Of these, the runs added for the analysis of the shells (methods run: r²SCAN) used 11 vCPU-minutes.", "Of these, the runs added for the analysis of the Fermi level (methods run: r²SCAN) used 11 vCPU-minutes.", "A calculation may also rest on runs that weren't added for it."]}}